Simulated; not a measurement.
{"formula": "La2BiO5", "space_group": "C2", "property": "refractive index and optical absorption", "method": {"name": "r²SCAN by independent particles, moved to HSE06's gap, without excitons, local fields, phonons or spin–orbit coupling", "program": "dft", "known_error": "In our tests on 54 crystals with direct gaps over 1.2 eV, it missed the refractive index measured below the gap by 3% on average, while Abbe numbers were about a quarter too high, and absorption near the edge was often only half the measured."}, "notes": ["If p, d or f levels of Bi form a band edge, spin–orbit coupling mixes them, which can brighten a weak or forbidden transition, though not one that parity forbids, and can shrink the spread between polarisations. r²SCAN misplaces the f levels of La, so the transitions from or to them are unreliable.", "The onsets share the error of HSE06's gap. In our tests on 150 semiconductors to which it gave 1 to 4 eV, HSE06 missed the measured gap by 0.3 eV on average, and was up to about 1 eV too narrow in ionic ones.", "Coordinates of k are in the reciprocal axes of the conventional cell.", "The remaining notes are on the crystal's structure and ground state.", "The gap in r²SCAN is typically 20 to 30% too narrow, by our tests."], "values": {"refractive_index_at_long_wavelengths": 2.12, "electronic_permittivity": 4.51, "refractive_index_at_589_nm": 2.24, "refractive_index_at_589_nm_by_polarisation": {"at 30° from a": 2.22, "at 34° from c": 2.25, "along b": 2.26}, "birefringence_at_long_wavelengths": 0.051, "birefringence_at_589_nm": 0.039, "abbe_number": null, "onset_of_direct_absorption_at_1_per_μm_eV": 2.56, "onset_above_band_gap_eV": 0.55, "onset_of_direct_absorption_at_10_per_μm_eV": 2.88, "direct_absorption_at_589_nm_per_μm": 0, "efficiency_of_an_ideal_solar_cell_0.5_μm_thick_by_direct_absorption_percent": 8.7}, "structure": {"cell": {"a": 5.684, "b": 17.008, "c": 5.613, "beta": 93.78}, "sites": [["La", "2a", 0, 0, 0], ["La", "2a", 0, 0.3247, 0], ["La", "2a", 0, 0.6618, 0], ["La", "2b", 0, 0.1633, 0.5], ["Bi", "2b", 0, 0.5115, 0.5], ["Bi", "2b", 0, 0.8074, 0.5], ["O", "4c", 0.1603, 0.4259, 0.7337], ["O", "4c", 0.2351, 0.7451, 0.2616], ["O", "4c", 0.2383, 0.585, 0.7373], ["O", "4c", 0.2495, 0.2531, 0.2447], ["O", "4c", 0.248, 0.5518, 0.2616]], "relaxed_in": "r²SCAN", "starting_structure": "a calculated one from the Alexandria database"}, "ground_state": {"method": "r²SCAN", "program": "dft", "energy_above_hull_meV_per_atom": 109, "magnetic_order": "none"}, "notes_on_the_results": {"notes": ["Every transition is moved up by 0.89 eV, which makes the least direct gap 2.49 eV, as in HSE06. The band gap in HSE06 is 2.01 eV, and without phonons nothing is absorbed between the two.", "The transition across r²SCAN's least direct gap, at the zone-boundary point k = (0, 1, 0), is weak: its Kane energy 2|p|²/m is 0.06 eV, as a mean over polarisations. That is summed over the 2 transitions within about 0.03 eV of the lowest. No transition at that point up to 3.0 eV higher has a mean Kane energy of 1 eV.", "Some polarisation reaches 1 per μm at 2.54 eV, and at 2.62 eV all of them do, a spread of 0.09 eV. The first polarisation lies at 18° from a and the last at 24° from c, 80° apart.", "Up to 9 eV, the mean ε₂, smoothed by 0.1 eV, has peaks of 1.7 at 3.0 eV, 2.0 at 5.0 eV, 4.9 at 6.9 eV and 5.2 at 8.4 eV.", "The mean index rises by 0.2082 from 656 to 486 nm, for an Abbe number of 6.0, which doesn't count, since the crystal absorbs at or near those wavelengths.", "Sunlight (AM1.5G) offers 14.4 mA/cm² above the band gap of 2.01 eV, of which a film 500 nm thick on a mirror, with no reflection at its front, absorbs 5.6 by direct transitions. With only the radiative loss of a perfect absorber with that gap, a film's efficiency would be 8.7%. With so indirect a gap a real film also absorbs with a phonon's help, as silicon does, and could be far more efficient."]}, "run_times": {"this_property": ["HSE06 single point with band energies (16 atoms, 60 k-points, bands at 4 k-points): 60 s on 16 vCPUs (AMD EPYC).", "r²SCAN single point with independent-particle optics (16 atoms, 60 k-points, 170 bands, k·p interpolation between the k-points): 2.0 min on 4 vCPUs (AMD EPYC).", "r²SCAN single point with independent-particle optics (16 atoms, 60 k-points, 1 k-point for the optics, 73 empty bands): 54 s on 4 vCPUs (AMD EPYC).", "Together these used 28 vCPU-minutes."]}}